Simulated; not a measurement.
{"formula": "YAu2ZnGa2", "space_group": "P-3m1", "property": "plasma frequency and Fermi velocity", "method": {"name": "r²SCAN", "program": "The DFT code and BoltzTraP2 26.3.1", "known_error": "In our tests on 28 metals, its plasma frequencies missed the measured ones by 13% in the median and were mostly too high, most of all in the magnets Fe and FeSn, at 1.7 and 2.6 times the measured."}, "notes": ["BoltzTraP2 interpolated the bands from 238 irreducible k-points. The sums over the Fermi surface are at 300 K, without spin–orbit coupling. The plasma frequency is Drude's, unscreened. All electrons are taken to have one mean free path λ, which isn't calculated. Correlations that make electrons heavier are left out."], "values": {"plasma_frequency_eV": 5.81, "rms_fermi_velocity_1e5_m_per_s": 7.56, "resistivity_times_mean_free_path_1e-16_ohm_m2": 11.5, "lowest_plasma_frequency_eV": 4.88, "highest_plasma_frequency_eV": 6.23, "resistivity_times_mean_free_path_along_best_axis_1e-16_ohm_m2": 10.2, "resistivity_times_mean_free_path_along_worst_axis_1e-16_ohm_m2": 15.2}, "structure": {"cell": {"a": 4.38, "c": 6.729}, "sites": [["Y", "1a", 0, 0, 0], ["Au", "2d", "1/3", "2/3", 0.2989], ["Zn", "1b", 0, 0, 0.5], ["Ga", "2d", "1/3", "2/3", 0.7265]], "relaxed_in": "r²SCAN", "starting_structure": "a calculated one from the Alexandria database"}, "ground_state": {"method": "r²SCAN", "program": "dft", "energy_above_hull_meV_per_atom": 56, "magnetic_order": "none"}, "notes_on_the_results": {"notes": ["The plasma frequency is 6.23 eV in the ab plane and 4.88 along c, with a root mean square of 5.81. On their own k-mesh, these sums have 0.42 states per eV and atom at the Fermi level.", "The resistivity times λ is 10.2 × 10⁻¹⁶ Ω m² in the ab plane and 15.2 along c, with a harmonic mean of 11.5."]}, "run_times": {"this_property": ["r²SCAN single point with band energies, 2 runs (6 atoms, 450 k-points): 15 s (bands at 82 k-points) and 25 s (bands at 238 k-points) on 4 vCPUs (AMD EPYC).", "r²SCAN single point with band energies (6 atoms, 450 k-points, bands at 320 k-points): 12 s on 16 vCPUs (AMD EPYC).", "BoltzTraP2, band interpolation and Boltzmann transport, 2 runs (6 atoms, 5 bands): 10 s (82 irreducible k-points) and 10 s (238 irreducible k-points) on 4 vCPUs (AMD EPYC).", "Together these used 7.2 vCPU-minutes."]}}